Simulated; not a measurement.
{"formula": "Sr5(AsO4)3F", "space_group": "P6_3/m", "property": "spin–orbit splittings at the band edges", "method": {"name": "r²SCAN with spin–orbit coupling", "program": "dft", "known_error": "In our tests on 11 semiconductors with no atom heavier than tellurium, r²SCAN's split-off energies were typically 5% under the measured ones (in Carrier and Wei, arXiv:cond-mat/0403409), while its gaps are usually too narrow, and its spin splittings have had only one test against measurement (Sakano et al., arXiv:1205.3005)."}, "notes": ["The bands, and so the gap, were made self-consistent with spin–orbit coupling, with no atom moved.", "The crystal has an inversion, which with time reversal keeps every level twofold, so no band's spins are split.", "Coordinates of k are in the reciprocal axes of the conventional cell.", "The remaining notes are on the crystal's structure and ground state.", "The gap in r²SCAN is typically 20 to 30% too narrow, by our tests."], "values": {"r²SCAN_gap_without_the_coupling_eV": 4.95, "r²SCAN_gap_with_the_coupling_eV": 4.95, "valence_top_at": "near k = (0.17, 0.17, 0)", "conduction_bottom_at": "Γ", "valence_spin_splitting_meV": 0, "valence_spin_splitting_coefficient_α_eV_Å": 0, "conduction_spin_splitting_meV": 0, "conduction_spin_splitting_coefficient_α_eV_Å": 0}, "structure": {"cell": {"a": 10, "c": 7.423}, "sites": [["Sr", "4f", "1/3", "2/3", 0.0008], ["Sr", "6h", 0.0104, 0.25, 0.25], ["As", "6h", 0.3997, 0.3684, 0.25], ["O", "6h", 0.1624, 0.6776, 0.25], ["O", "6h", 0.5299, 0.1251, 0.25], ["O", "12i", 0.0914, 0.3433, 0.5675], ["F", "2a", 0, 0, 0.25]], "relaxed_in": "r²SCAN", "starting_structure": "a measured one from the Crystallography Open Database"}, "ground_state": {"method": "r²SCAN", "program": "dft", "energy_above_hull_meV_per_atom": 0, "magnetic_order": "none"}, "notes_on_the_results": {"notes": ["Without the coupling, neither edge is a threefold level that lies clear of the other bands, so no split-off energy is given."]}, "run_times": {"this_property": ["r²SCAN+SOC single point with band energies (42 atoms, 3×3×3 k-mesh, with a search for the band edges over many further k-points): 35 s on 16 vCPUs (AMD EPYC)."]}}